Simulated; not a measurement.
{"formula": "CsCdGaBr4", "space_group": "P2_1/m", "property": "band gap", "method": {"name": "HSE06, without phonons or spin–orbit coupling, but for the values that name the coupling", "program": "dft", "known_error": "In our tests on 31 oxides and halides of Zn, Cd, Ga, In, Ge, Sn or Sb, HSE06's gap was nearly always narrower than the measured one, by 0.55 eV on average."}, "notes": ["Coordinates of k are in the reciprocal axes of the conventional cell."], "caution": "The crystal's structure or ground state is in some doubt; see the notes after the results.", "structure": {"cell": {"a": 6.294, "b": 7.672, "c": 10.926, "beta": 113.83}, "sites": [["Cs", "2e", 0.302, 0.25, 0.0793], ["Cd", "2e", 0.7948, 0.25, 0.6891], ["Ga", "2e", 0.1012, 0.25, 0.461], ["Br", "2e", 0.5445, 0.25, 0.435], ["Br", "2e", 0.6578, 0.25, 0.8816], ["Br", "4f", -0.0772, 0.0199, 0.2448]], "relaxed_in": "r²SCAN+rVV10", "starting_structure": "a calculated one from the Alexandria database"}, "values": {"band_gap_eV": 3.64, "gap_type": "direct", "valence_top_at": "zone-boundary point k = (0.5, 0, 0)", "conduction_bottom_at": "zone-boundary point k = (0.5, 0, 0)", "least_direct_gap_eV": 3.64, "band_gap_with_spin_orbit_eV": 3.62}, "ground_state": {"method": "r²SCAN+rVV10", "program": "dft", "energy_above_hull_meV_per_atom": 100, "band_gap_eV": 3.12, "magnetic_order": "none"}, "notes_on_the_results": {"notes": ["The conduction bands are as low at a point near k = (0.02, 0, −0.14), to within 0.01 eV.", "The gap with spin–orbit coupling is HSE06's, less the 0.02 eV that the coupling takes from the gap in r²SCAN on this structure.", "The remaining notes are on the crystal's structure and ground state.", "The crystal's relaxation moved far from the starting structure."]}, "run_times": {"this_property": ["HSE06 single point with band energies (14 atoms, 12 k-points, bands at 7 k-points): 30 s on 16 vCPUs (Intel Xeon).", "r²SCAN single point (14 atoms, 24 k-points): 21 s on 4 vCPUs (Intel Xeon).", "r²SCAN single point (14 atoms, 90 k-points): 18 s on 16 vCPUs (Intel Xeon).", "r²SCAN single point with band energies, 2 runs (14 atoms, 24 k-points): 9 s (bands at 36 k-points) and 17 s (bands at 55 k-points) on 16 vCPUs (Intel Xeon).", "r²SCAN single point with band energies (14 atoms, 24 k-points, bands at 10 k-points): 23 s on 4 vCPUs (Intel Xeon).", "r²SCAN+SOC single point with band energies (14 atoms, 24 k-points, with a search for the band edges over many further k-points): 33 s on 16 vCPUs (Intel Xeon).", "Together these used 31 vCPU-minutes.", "Of these, the runs added for a study of the band edges with spin–orbit coupling (methods run: r²SCAN, r²SCAN+SOC) used 23 vCPU-minutes.", "A calculation may also rest on runs that weren't added for it."]}}